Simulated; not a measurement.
{"formula": "SnP4O11", "space_group": "Cmce", "property": "relaxed structure and formation energy", "method": {"name": "r²SCAN", "program": "dft", "known_error": "On oxides and halides in our tests, it missed measured formation enthalpies by 0.07 eV per atom and volumes by 1% on average. Its competing phases and elements may have used any of our builds. Put on one zero, their energies agreed within 0.13 meV per atom in nine of ten, but about one magnetic run in fifty ended in another state."}, "notes": ["The values with spin–orbit coupling rest on a further run, with no atom moved. All the others leave it out.", "The hull is built from a list of measured and predicted phases of these elements, in the same method. Most of those were relaxed by a learned potential and then loosely by DFT, which in a few left the potential's cell as it was.", "A label such as P1 counts that element's sites, in the structure's order.", "The formation energy is relative to grey Sn, black P (measured enthalpies usually start from red P or else from white P, which lies higher) and O₂ molecules.", "The gap in r²SCAN is typically 20 to 30% too narrow, by our tests."], "values": {"formation_energy_eV_per_atom": -2.115, "energy_above_hull_meV_per_atom": 25, "cohesive_energy_eV_per_atom": 5.12, "band_gap_eV": 5.03, "gap_is_direct": true, "least_direct_gap_eV": 5.03, "density_g_per_cm3": 2.8, "volume_Å3_per_atom": 15.53, "magnetic_order": "none", "formation_energy_with_spin_orbit_eV_per_atom": -2.113, "band_gap_with_spin_orbit_eV": 4.99, "least_direct_gap_with_spin_orbit_eV": 4.99, "dimensions_of_bonding": 3, "is_polar": false, "nearest_neighbours_Å": {"P–O": 1.46, "Sn–O": 2.21}, "neighbours": {"Sn": "6 O (5 at 2.21 to 2.46 and 1 at 2.87 Å)", "P1, P2 and P3": "4 O at 1.46 to 1.64 Å", "O1, O4 and O7": "2 P at 1.56 to 1.64 Å (129 to 136° apart)", "O2": "1 P at 1.46 Å and 1 Sn at 2.87 Å (P–O–Sn 137°)", "O3, O5 and O6": "1 P at 1.46 to 1.48 Å and 1 Sn at 2.21 to 2.46 Å (P–O–Sn 151 to 165°)"}, "lowest_mixture_of_other_formulas": [{"formula": "SnP2O7", "space_group": "P-1", "share_of_atoms": 0.625, "formation_energy_eV_per_atom": -2.238, "structure_is_from": "the Materials Project"}, {"formula": "P2O5", "space_group": "Pnma", "share_of_atoms": 0.35, "formation_energy_eV_per_atom": -2.118, "structure_is_from": "the Materials Project"}, {"formula": "P", "share_of_atoms": 0.025}], "energy_above_that_mixture_meV_per_atom": 25}, "structure": {"cell": {"a": 13.176, "b": 12.466, "c": 12.105}, "sites": [["Sn", "8f", 0, 0.2175, 0.0155], ["P", "8d", 0.2041, 0, 0], ["P", "8f", 0, 0.06, 0.2707], ["P", "16g", 0.1641, 0.0838, 0.6718], ["O", "8e", 0.25, 0.3689, 0.25], ["O", "8f", 0, 0.0886, 0.388], ["O", "8f", 0, 0.1389, 0.1794], ["O", "16g", 0.095, 0.0216, 0.7556], ["O", "16g", 0.1158, 0.1704, 0.6101], ["O", "16g", 0.1524, 0.1047, 0.9952], ["O", "16g", 0.2157, 0.0074, 0.3967]], "relaxed_in": "r²SCAN", "before_relaxation": {"source": "a calculated one from the Alexandria database", "space_group": "Cmce", "cell": {"a": 13.145, "b": 12.792, "c": 12.745}, "sites": [["Sn", "8f", 0, 0.2234, 0.0278], ["P", "8d", 0.1951, 0, 0], ["P", "8f", 0, 0.077, 0.2825], ["P", "16g", 0.1679, 0.07, 0.6679], ["O", "8e", 0.25, 0.3869, 0.25], ["O", "8f", 0, 0.1087, 0.3941], ["O", "8f", 0, 0.152, 0.193], ["O", "16g", 0.096, 0.0035, 0.7413], ["O", "16g", 0.1213, 0.1582, 0.6117], ["O", "16g", 0.1424, 0.1021, 0.9877], ["O", "16g", 0.224, 0.0148, 0.4013]]}}, "notes_on_the_results": {"notes": ["DFT reaches this structure both by itself and after a learned potential has taken the relaxation's first steps. No distortion of lower symmetry was looked for, except any that an order of spins or orbitals brings, so the crystal may be unstable against one.", "Through its 6 O, Sn shares corners with 6 P. Through their 4 O, P1 and P2 each share corners with 2 Sn and 2 P (P–O–P 129 to 130°). Through its 4 O, P3 shares corners with 1 Sn and 3 P (P–O–P 129 to 136°).", "Another structure of this formula, one from the Materials Project in space group P-1, lies 1 meV per atom above the crystal, which counts as a tie, and its volume is about 9% smaller.", "No moments survive from a start with parallel spins.", "The band gap is direct, at the zone-boundary point k = (1, 0, 0). Here k is in the reciprocal axes of the conventional cell."]}, "run_times": {"relaxation_and_ground_state": ["The learned potential PET-MAD, first guess at the structure, which DFT may not use (64 atoms): 19 s on 4 vCPUs (AMD EPYC).", "r²SCAN single point, 3 runs (64 atoms): from 22 s (8 k-points, spin-polarised) to 31 s (36 k-points) on 16 vCPUs (Intel Xeon), summing to 82 s.", "r²SCAN single point (64 atoms, 8 k-points): 47 s on 4 vCPUs (Intel Xeon).", "r²SCAN relaxation, 2 runs (64 atoms, 8 steps): 31 s (8 k-points) and 44 s (16 k-points) on 16 vCPUs (Intel Xeon).", "r²SCAN single point with band energies, 2 runs (64 atoms, 16 k-points): 9 s (bands at 4 k-points) and 58 s (bands at 41 k-points) on 16 vCPUs.", "r²SCAN+SOC single point with band energies (64 atoms, 8 k-points, bands at 10 k-points): 1.7 min on 16 vCPUs (Intel Xeon).", "Together these used 91 vCPU-minutes."]}}